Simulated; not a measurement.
{"formula": "Mg2IrAl3", "space_group": "R-3m", "property": "Bader charges", "method": {"name": "r²SCAN, with Bader's analysis of the density", "program": "our DFT code", "known_error": "In our tests on over 100 crystals, our DFT code's and VASP's mean charges of an element differed by 0.01 e in the median, and by about 0.3 e at most, in perchlorates, where our DFT code's match a calculation with all the electrons."}, "notes": ["A Bader charge is not an oxidation state: in a salt it's usually smaller, and in an alloy it also counts how the atoms share the space.", "Our own script averages the atoms' charges, and gives any maximum of the density on a bond between two like atoms of a non-metal or metalloid to those atoms.", "Electrons between the atoms, as in an electride, count as an atom's unless the density has a maximum there.", "The values leave out spin–orbit coupling."], "structure": {"cell": {"a": 5.257, "c": 12.479}, "sites": [["Mg", "6c", 0, 0, 0.3712], ["Ir", "3a", 0, 0, 0], ["Al", "9d", 0.5, 0, 0.5]], "relaxed_in": "r²SCAN", "starting_structure": "a calculated one from the Alexandria database"}, "values": {"mean_charges_e": {"Mg": 1.59, "Ir": -5.4, "Al": 0.74}, "mean_basin_volumes_Å3": {"Mg": 6.2, "Ir": 45.1, "Al": 14.0}}, "ground_state": {"method": "r²SCAN", "program": "our DFT code", "energy_above_hull_meV_per_atom": 54, "magnetic_order": "none"}, "notes_on_the_results": {"notes": ["The remaining notes are on the crystal's structure and ground state.", "Another structure of this formula, one from Alexandria in space group P6_3/mmc, lies 42 meV per atom below the crystal."]}, "run_times": {"this_property": ["Our DFT code, r²SCAN single point with Bader charges (6 atoms, 1,024 k-points): 20 s on 4 vCPUs (AMD EPYC)."]}}